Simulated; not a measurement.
{"formula": "La3Fe2Pd2Ge4", "space_group": "Immm", "property": "Bader charges", "method": {"name": "r²SCAN, with Bader's analysis of the density", "program": "our DFT code", "known_error": "In our tests on over 100 crystals, our DFT code's and VASP's mean charges of an element differed by 0.01 e in the median, and by about 0.3 e at most, in perchlorates, where our DFT code's match a calculation with all the electrons."}, "notes": ["Sites are numbered by element in the order of the structure's list, and are given only where an element's atoms differ by 0.05 e or more.", "A Bader charge is not an oxidation state: in a salt it's usually smaller, and in an alloy it also counts how the atoms share the space.", "Our own script averages the atoms' charges, and gives any maximum of the density on a bond between two like atoms of a non-metal or metalloid to those atoms.", "Electrons between the atoms, as in an electride, count as an atom's unless the density has a maximum there.", "The remaining notes are on the crystal's structure and ground state.", "r²SCAN puts the magnetic metals Cr, Fe and Co too low in energy beside many of their compounds, so one that has been made can seem unstable, most of all where that element is among its competing phases.", "r²SCAN can give a metal moments that are too large, or that the real one lacks, and can choose the wrong order."], "caution": "The crystal's structure or ground state is in some doubt; see the notes after the results.", "values": {"mean_charges_e": {"La": 1.58, "Fe": 0.15, "Pd": -0.9, "Ge": -0.8}, "charges_of_unlike_sites_e": {"Ge1": -0.69, "Ge2": -0.92}, "mean_basin_volumes_Å3": {"La": 21.9, "Fe": 14.7, "Pd": 23.4, "Ge": 22.0}}, "structure": {"cell": {"a": 4.16, "b": 4.318, "c": 25.609}, "sites": [["La", "2a", 0, 0, 0], ["La", "4j", 0.5, 0, 0.3512], ["Fe", "4i", 0, 0, 0.2505], ["Pd", "4j", 0.5, 0, 0.0979], ["Ge", "4i", 0, 0, 0.4511], ["Ge", "4j", 0.5, 0, 0.1982]], "relaxed_in": "r²SCAN", "starting_structure": "a calculated one from the Open Quantum Materials Database"}, "ground_state": {"method": "r²SCAN", "program": "our DFT code", "energy_above_hull_meV_per_atom": 54, "magnetic_order": "antiferromagnetic"}, "notes_on_the_results": {"notes": ["The remaining notes are on the crystal's structure and ground state.", "In its magnetic order, a distortion strains the crystal by up to 1.1%, which is averaged out in the structure that is given."]}, "run_times": {"this_property": ["Our DFT code, r²SCAN single point with Bader charges (22 atoms, 216 k-points, spin-polarised): 4.4 min on 16 vCPUs (AMD EPYC)."]}}